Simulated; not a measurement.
{"formula": "Al2W3O12", "space_group": "Pbcn", "property": "the phonon spectrum, its stability, and the vibrational entropy and zero-point energy", "method": {"name": "harmonic phonons, starting from the crystal as relaxed in r²SCAN", "program": "dft", "settings": {"functional": "r2SCAN"}, "run_in": "r²SCAN", "as_run": ["Harmonic phonons with r²SCAN, by frozen waves at 8 distinct wavevectors, interpolated by phonopy from a superlattice that is at least 18 Å across. The LO–TO splitting is from Born charges and ε∞ found by perturbation theory with r²SCAN."], "by_quantity": ["standard entropy: r²SCAN, harmonic, at 298 K", "heat capacity: r²SCAN, harmonic, at constant volume, at 298 K", "highest phonon at Γ without LO–TO splitting: r²SCAN, harmonic"], "in_general": "Force constants come from frozen waves, after relaxing the crystal again if the functional is another, and the LO–TO splitting from Born charges. Anharmonicity is left out, so a structure that heat keeps stable can have imaginary modes. Soft modes depend strongly on the cell, and therefore on the functional. Nine in ten simple crystals' entropies lie within 6% of measured ones (76 tests; CRC Handbook; Robie and Hemingway, 1995). The DFT code gives the forces and Born charges. Our own scripts find the force constants and frequencies at the calculated wavevectors. phonopy interpolates between them, and the scripts sum over its modes."}, "notes": ["Harmonic phonons with r²SCAN, by frozen waves at 8 distinct wavevectors, interpolated by phonopy from a superlattice that is at least 18 Å across. The LO–TO splitting is from Born charges and ε∞ found by perturbation theory with r²SCAN.", "Dispersion: the lowest and highest modes' frequencies in cm⁻¹ along three lines from Γ, in the reciprocal axes of the conventional cell, up to the wave that doubles the primitive cell. A point with * is interpolated. At ζ = 0 the modes have the field of a long wave along that line."], "values": {"has_no_imaginary_phonon_by_r²SCAN": true, "lowest_optical_phonon_at_Γ_(negative_if_imaginary)_by_r²SCAN_in_cm⁻¹": 24, "highest_phonon_at_Γ_without_the_LO_shift_by_r²SCAN_in_cm⁻¹": 1059, "lowest_phonon_among_the_waves_that_double_the_cell_(negative_if_imaginary)_by_r²SCAN_in_cm⁻¹": 17, "most_imaginary_phonon_(negative_or_0_if_there_is_none)_by_r²SCAN_in_cm⁻¹": 0, "top_of_the_phonon_spectrum_by_r²SCAN_in_cm⁻¹": 1060, "mean_phonon_frequency_by_r²SCAN_in_cm⁻¹": 428, "ratio_of_the_lowest_phonon_gap's_upper_edge_to_its_lower_(1_if_there_is_no_gap)_by_r²SCAN": 1.04, "zero-point_energy_by_r²SCAN_in_meV_per_atom": 79.6, "vibrational_entropy_at_298_K_by_r²SCAN_in_J/(K·mol_of_atoms)": 19.3, "harmonic_heat_capacity_at_298_K_by_r²SCAN_in_J/(K·mol_of_atoms)": 17.6}, "structure": {"cell": {"a": 12.607, "b": 9.075, "c": 9.159}, "sites": [["Al", "8d", 0.1195, 0.2503, 0.0346], ["W", "4c", 0, 0.524, 0.25], ["W", "8d", 0.1448, 0.103, 0.3805], ["O", "8d", 0.0209, 0.1815, 0.4263], ["O", "8d", 0.0642, 0.3651, 0.8817], ["O", "8d", 0.0961, 0.4099, 0.165], ["O", "8d", 0.1394, 0.0902, 0.9076], ["O", "8d", 0.1703, 0.1369, 0.193], ["O", "8d", 0.2444, 0.1818, 0.4922]], "relaxed_in": "r²SCAN", "starting_structure": "a calculated one from the Materials Project"}, "notes_on_the_results": {"notes": ["Stability: no mode is imaginary at the wavevectors that were calculated, and the interpolation finds none between them, though it can miss a weak instability to a uniform strain.", "At Γ the optical modes are at 24, 53, 57, 59, 64, 69, 69, 72, 73, 75, 76, 80, 90, 91, 92, 93, 95, 97, 97, 102, 104, 107, 108, 109, 115, 117, 118, 120, 124, 125, 129, 130, 130, 132, 134, 134, 135, 152, 156, 158, 159, 161, 163, 164, 167, 173, 184, 194, 199 (×2), 204, 207, 210, 211, 215, 221, 225, 226, 234, 236, 240, 242, 244, 247, 248, 269, 272, 272, 273, 276, 278, 281, 281, 283, 287, 287, 292, 293, 294, 296, 299, 300, 301, 302, 302, 302, 305, 312, 312, 313, 321, 321, 321, 327, 334, 335, 337, 338, 342, 344, 347, 351, 352, 352, 352, 354, 356, 360, 365, 367, 368, 370, 371, 374, 377, 379, 383, 390, 390, 391, 392, 393, 394, 395, 396, 396, 400, 405, 408, 426, 427, 434, 434, 435, 435, 438, 441, 442, 443, 445, 447, 450, 452, 457, 468, 469, 474, 475, 480, 480, 500, 514, 516, 841, 843, 844, 846, 846, 851, 854, 854, 855, 857, 868, 887, 891, 892, 896, 896, 900, 902, 902, 904, 904, 907, 907, 909, 910, 918, 920, 920, 921, 996, 997, 1003, 1015, 1022, 1033, 1034, 1034, 1037, 1039, 1041, 1042, 1043, 1044, 1051, 1052, 1055, 1057 and 1059 cm⁻¹. That is without the field of a longitudinal wave, which raises no mode above the highest. No mode elsewhere is higher.", "On the zone's boundary, where a wave doubles the cell, the lowest mode at each point is 17 cm⁻¹ at q = (1/2, 1/2, 0), 25 cm⁻¹ at q = (0, 1/2, 0), 28 cm⁻¹ at q = (1/2, 0, 1/2), 32 cm⁻¹ at q = (1/2, 0, 0), 33 cm⁻¹ at q = (0, 0, 1/2), 42 cm⁻¹ at q = (1/2, 1/2, 1/2) and 51 cm⁻¹ at q = (0, 1/2, 1/2). The softest has 52% of its kinetic energy on O and 44% on W. O moves furthest. Here q is in the reciprocal axes of the conventional cell.", "Branches, with each element's share of their kinetic energy: 132 from 0 to 408 cm⁻¹ (69% O, 24% W); 24 from 426 to 527 cm⁻¹ (63% Al, 34% O); 28 from 840 to 922 cm⁻¹ (90% O); 20 from 996 to 1060 cm⁻¹ (96% O). The widest gap between them spans 313 cm⁻¹. The lowest gap runs from 408 to 426 cm⁻¹, and the frequency of its upper edge is 1.04 times that of its lower edge.", "The mean frequency is 428 cm⁻¹. By element it is 405 for Al, 213 for W and 486 for O. At 298 K the root-mean-square displacement along one axis, averaged over all directions, is 0.077 Å for Al, 0.074 Å for W and 0.119 Å for O. No displacement here counts as a value, and each may be far off, since they rest on a mode that is too near zero beside the calculation's noise.", "The zero-point energy is 79.6 meV per atom, and the vibrational free energy, with it, is 51 meV per atom at 298 K, −33 at 600 K and −198 at 1000 K. At 298 K the entropy is 19.3 and the heat capacity at constant volume 17.6 J/(K·mol of atoms), which is 70% of 3R. These leave out anharmonicity and thermal expansion.", "Along (ζ, 0, 0), ζ = 0: 0 (×3), 24, 53, 57, 59, 64, 69, 70, 72, 73, 75, 76, 80, 90, 91, …, 1051, 1052, 1055, 1057, 1059; ζ = 1/4*: 17, 17, 26, 37, 47, 49, 58, 61, 64, 67, 72, 76, 78, 80, 85, …, 1049, 1054, 1056, 1057, 1058; ζ = 1/2: 32 (×2), 34 (×2), 45 (×2), 59 (×2), 60 (×2), 78 (×2), 83 (×2), 84 (×2), 93 (×2), 97 (×2), 98 (×2), 103 (×2), 104 (×2), 113 (×2), 116 (×2), …, 1042 (×2), 1045 (×2), 1046 (×2), 1055 (×2), 1057 (×2).", "Along (0, ζ, 0), ζ = 0: 0 (×3), 24, 53, 57, 59, 64, 69, 69, 72, 73, 75, 76, 80, 90, 91, …, 1051, 1052, 1055, 1059, 1059; ζ = 1/4*: 24, 28, 45, 46, 46, 50, 54, 55, 62, 62, 65, 72, 74, 77, 80, …, 1051, 1053, 1055, 1057, 1059; ζ = 1/2: 25 (×2), 45 (×2), 52 (×2), 56 (×2), 66 (×2), 73 (×2), 74 (×2), 85 (×2), 86 (×2), 93 (×2), 93 (×2), 98 (×2), 110 (×2), 115 (×2), 122 (×2), …, 1040 (×2), 1041 (×2), 1047 (×2), 1055 (×2), 1057 (×2).", "Along (0, 0, ζ), ζ = 0: 0 (×3), 24, 53, 57, 59, 64, 69, 69, 72, 73, 75, 76, 80, 90, 91, …, 1051, 1052, 1055, 1057, 1059; ζ = 1/4*: 22, 28, 38, 43, 53, 56, 61, 62, 63, 68, 68, 72, 74, 74, 78, …, 1051, 1052, 1054, 1058, 1059; ζ = 1/2: 33 (×2), 52 (×2), 53 (×2), 61 (×2), 64 (×2), 69 (×2), 82 (×2), 82 (×2), 85 (×2), 91 (×2), 97 (×2), 100 (×2), 106 (×2), 108 (×2), 116 (×2), …, 1039 (×2), 1044 (×2), 1051 (×2), 1052 (×2), 1059 (×2)."]}, "run_times": {"this_calculation": ["r²SCAN single point, 235 runs: from 21 s (68 atoms, 16 k-points) to 3.1 min (136 atoms, 8 k-points) on 16 vCPUs, summing to 4.4 h.", "r²SCAN DFPT permittivity and Born charges with their ground state (68 atoms, 8 k-points, further k-points of its own for the field's response): 65 s on 16 vCPUs (AMD EPYC).", "phonopy, phonon spectrum and thermal properties from given force constants (68 atoms): 21 s on 4 vCPUs (AMD EPYC).", "phonopy, phonon dispersion from given force constants (68 atoms): 3 s on 4 vCPUs (AMD EPYC).", "Together these used 71 vCPU-hours."]}}